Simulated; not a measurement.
{"film": "amorphous Ga–Zn oxide (Ga:Zn = 1:2)", "defect": "two H in an oxygen vacancy", "method": "Plane-wave PAW DFT in VASP 6.6.1, with the potentials In_d, Ga_d_GW, Zn, O and H, at 450 eV, in a periodic amorphous cell of about 72 metal atoms, made self-consistent at the one k-point (¼, ¼, ¼). Each run begins with a rough one in PBEsol, which in a charged cell gives a BRMIX warning, as it starts from neutral atoms. Every run is a single point at a structure that r²SCAN relaxed in our DFT code, in a cell that a learned potential had quenched. A defect's structure is a minimum from a search about one site. It needn't be the lowest there, nor its charge the stable one. The cell has one defect for about 100 O, and a uniform background cancels any charge. Its O are matched to the perfect film's by the least movement, which also names any vacant site, and a distance from the defect is from the nearest of that site and its H. r²SCAN and LAK are meta-GGAs, and HSE06 is a screened hybrid. A shift is a core electron's binding energy, as XPS sees it, less its element's mean in the perfect cell. An initial-state shift has no hole, and is that of the depth of r²SCAN's 1s level, for the metals too. A shift with the hole comes from the cost in total energy of taking an electron from one atom's O 1s, In 3d, Ga 2p or Zn 2p shell and out of the cell, while the valence electrons relax, without spin, and the atoms and the other core electrons are held. That cost less the 1s level's depth is set against its mean over eight O, or two atoms of that metal, drawn at random from the perfect cell, and the difference is added to the initial-state shift. A defect's cell is aligned with the perfect one on the levels of the half of the atoms that lie furthest from the defect. The atoms described are any hydroxyl's O, the nearest metal to any H on metal and, where electrons are trapped, the nearby metal or pair of metals whose spheres gain most s electrons in r²SCAN. Beside an H, those must also match the metals that hold the electrons in our DFT code. If that leaves no O or no metal, the most changed one is added, which is that within 4 Å whose 1s level the defect moves most, up or down. In, Ga and Zn count as bonded to O within 2.65, 2.35 and 2.5 Å, and to H within 2.45, 2.2 and 2.25, and H to O within 1.3.", "film's_making": "The film is modelled by 7 cubic, periodic and stoichiometric cells of 156 atoms, with no surface and no hydrogen of their own. A learned potential cooled each from a melt, at 30 K/ps from 1,900 to 700 K, at no pressure. Most compositions were cooled more slowly, but those like this one then tend to crystallise. 1 more of this film's cells was dropped for beginning to crystallise. r²SCAN relaxed the cells to zero pressure, though a cube keeps a shear stress of about 1 GPa, and aged them: it put a vacancy (neutral, and +2) or a proton at each O, or a hydride beside each metal atom, relaxed, undid that and relaxed again, and kept any form that was over 0.04 eV lower with no O–O or metal–metal bond. A wider search can still find lower ones. A sputtered or ALD film isn't made so, and its structure may differ.", "known_errors": "An initial-state shift can have the wrong sign beside a defect: in our first 450 or so defects, r²SCAN's hole added 0.4 to 1.0 eV at a hydroxyl, and took 0.3 to 1.0 eV from a metal with trapped electrons, 0.2 ± 0.1 from a hydride's metal and 0.1 ± 0.2 from an O beside a vacancy. Beside a charged defect that was alone, with no free carriers, the shifts would be roughly 0.2 eV higher for each positive charge and lower for each negative one, which can be 100% of them, and that isn't added. The few drawn atoms leave the zero of the shifts with a hole unsure by about 0.04 eV, or 8% of a shift of 0.5 eV. In five defects' cells, a cutoff of 600 eV or four k-points moved r²SCAN's shifts by at most 0.01 eV, or 2% of their mean size. Between gases, such shifts were within about 5% of those of PySCF with all electrons, though each metal had only two or three gases. No larger cell was tried, and no second code has repeated a film.", "lab_check": "Against hydroxyls' measured O 1s shifts in eight crystalline hydroxides and oxyhydroxides, r²SCAN's were 14% (0.16 eV) off on average, mostly too small, which passes our bar of 25%. LAK's and HSE06's were 12% off. In amorphous InGaZnO₄, ZnGa₂O₄ and ZnAl₂O₄, seven separations of O 1s from a metal's line, less the same in that metal's own oxide, were 92% (0.23 eV) off in r²SCAN, which misses that bar, though the sources themselves scatter by 0.1 to 0.3 eV. The shifts of metal–metal bonds in GaSe and InSe had the right sign and were 33% too small, but are too few for a test. No shift at a vacancy or a hydride was checked.", "series": "XPS shifts: pairs of H in oxygen vacancies in amorphous Ga–Zn oxide (Ga:Zn = 1:2)", "cell": {"name": "cell 4, site 104", "atoms_with_no_defect": "Ga24 Zn48 O84", "side_Å": 12.56, "film's_density_g/cm³": 5.14}, "charge": "+2", "hydrogen_is": "one H on metal and a hydroxyl", "metals_about_the_vacant_site_in_the_perfect_film": "Zn4", "atoms_within_4_Å_of_the_defect_or_described_below,_by_their_numbers_in_this_cell,_xyz_in_Å": "the vacant site: -0.24 0.46 -0.15; H 155: 0.00 0.00 0.00; H 156: -0.20 -1.11 -4.30; O 121: -0.07 -0.35 -4.91; Zn 41: 1.04 -0.06 -1.32; Zn 62: 0.71 0.40 1.48; O 141: -0.46 -2.80 -3.75; Zn 40: -2.10 0.75 0.84; Zn 49: -0.48 2.58 -1.16; Zn 64: 1.57 -2.67 -3.83; Ga 5: -1.64 -0.07 -5.99; O 118: -0.77 1.46 2.13; O 89: 0.40 1.53 -2.45; Ga 15: -1.95 -2.99 -4.87; Zn 28: 1.71 -0.16 -5.89; O 93: -2.14 2.41 -0.10; O 153: -2.71 -1.50 -5.65; O 78: 1.31 -1.84 -1.95; Zn 71: -0.12 1.83 -4.37; O 148: 2.73 -1.51 -4.84; O 108: 0.16 -2.96 0.48; O 122: 2.71 0.94 -1.07; Ga 12: -0.25 -2.86 -1.78; O 101: 1.44 -1.08 2.51; O 124: -2.79 -0.98 1.10; O 87: 2.11 1.66 1.78; O 112: -1.85 1.60 -5.27; Zn 34: -1.81 -2.74 0.77; Ga 0: 1.69 -2.59 1.47; O 145: -1.95 -2.53 -1.25; Zn 37: -1.05 3.34 1.56; O 134: 1.70 1.71 -5.45; O 149: -0.95 -0.12 4.87; O 73: -1.39 -3.78 6.12; O 99: 0.06 4.07 0.03; O 103: 1.53 -4.13 -5.65; Ga 18: 3.13 2.08 0.38; O 110: 1.94 -1.32 5.12; Zn 66: 2.34 1.90 -2.81", "atoms": [{"line": "O 1s of atom 121", "is": "a hydroxyl's O", "neighbours_(and_how_many_O_each_metal_has)": "Ga at 1.92 Å (4 O), Zn at 2.03 Å (4 O), Zn at 2.25 Å (5 O); H at 0.982 Å", "from_the_defect_Å": 0.98, "in_the_perfect_film": "Ga at 1.84 Å (4 O), Zn at 2.00 Å (4 O), Zn at 2.00 Å (4 O), Zn at 2.34 Å (5 O)", "moved_from_there_Å": 0.21, "initial-state_shift_in_r²SCAN_eV": 0.56, "of_which_the_change_from_the_perfect_film_eV": 1.09, "shift_with_the_hole_eV": {"r²SCAN": 1.23, "LAK": 1.35, "HSE06": 1.26}}, {"line": "Zn 2p of atom 41", "is": "the nearest metal to an H on metal", "neighbours": "O at 1.90, 1.96 and 2.05 Å; H at 1.68 Å; nearest metal Zn at 2.79 Å", "from_the_defect_Å": 1.68, "in_the_perfect_film": "O at 1.89, 1.92, 2.02 and 2.03 Å; nearest metal Zn at 2.74 Å", "moved_from_there_Å": 0.23, "initial-state_shift_in_r²SCAN_eV": 0.78, "of_which_the_change_from_the_perfect_film_eV": 0.72, "shift_with_the_hole_eV": {"r²SCAN": 0.45, "LAK": 0.41, "HSE06": 0.47}}], "other_atoms_within_4_Å": {"columns": "the atom (and its neighbours), its distance from the defect in Å, its initial-state shift in r²SCAN, and the change in that from the perfect film, in eV", "rows": ["Zn 62 (3 O and 1 H, was 4 O) 1.69 0.49 0.58", "O 141 (Ga2Zn, was Ga2Zn2) 1.80 0.07 -0.02", "Zn 40 (3 O) 2.13 0.97 0.04", "Zn 49 (3 O, was 4 O) 2.36 1.29 0.75", "Zn 64 (5 O, was 4 O) 2.41 0.08 0.24", "Ga 5 (4 O) 2.45 -0.08 0.30", "O 118 (Zn4) 2.56 -0.04 0.38", "O 89 (Zn4) 2.61 0.58 0.47", "Ga 15 (4 O) 2.63 0.10 -0.01", "Zn 28 (4 O) 2.65 -0.01 0.16", "O 93 (Zn4) 2.73 0.45 0.19", "O 153 (Ga2Zn) 2.88 -0.08 -0.02", "O 78 (GaZn3) 2.89 0.20 -0.25", "Zn 71 (5 O) 2.94 -0.36 0.22", "O 148 (Zn4) 3.00 0.04 0.15", "O 108 (Ga2Zn2) 3.01 0.07 -0.13", "O 122 (Ga2Zn2) 3.06 0.09 0.07", "Ga 12 (5 O) 3.07 0.06 -0.12", "O 101 (GaZn3) 3.09 0.38 -0.04", "O 124 (Zn4) 3.16 0.74 -0.07", "O 87 (GaZn2, was GaZn3) 3.22 -0.09 -0.20", "O 112 (Ga2Zn) 3.32 -0.10 0.05", "Zn 34 (4 O) 3.38 -0.18 -0.17", "Ga 0 (4 O) 3.42 -0.05 -0.13", "O 145 (Ga2Zn) 3.43 -0.06 -0.10", "Zn 37 (4 O) 3.45 0.28 0.37", "O 134 (GaZn2) 3.58 0.13 0.22", "O 149 (GaZn2) 3.61 -0.09 0.04", "O 73 (Ga3) 3.63 0.36 0.01", "O 99 (Zn4) 3.63 0.64 0.12", "O 103 (GaZn3, was GaZn2) 3.74 0.49 0.29", "Ga 18 (4 O) 3.78 -0.31 -0.28", "O 110 (Zn4) 3.81 0.16 0.13", "Zn 66 (4 O) 3.97 0.27 0.10"]}, "initial-state_shifts_in_r²SCAN_of_the_cell's_82_O_other_than_a_hydroxyl's": {"mean_change_from_the_perfect_film_of_the_20_within_4_Å_eV": 0.07, "greatest_eV": {"here": 0.74, "at_the_same_sites_in_the_perfect_film": 0.81}, "number_over_+0.8_eV": {"here": 0, "at_the_same_sites_in_the_perfect_film": 1}}, "rough_addition_to_the_shifts_beside_the_defect_if_it_were_alone,_with_no_background_or_free_carriers,_as_a_point_charge_in_the_film's_calculated_static_permittivity_eV": 0.51, "mean_seconds_for_one_hole_on_16_vCPUs,_with_the_last_two_starting_from_r²SCAN's_orbitals": {"the start in PBEsol": 293, "r²SCAN": 271, "LAK": 300, "HSE06": 2328}, "run_times": ["r²SCAN ground state, with core levels and field gradients, in VASP, 2 runs (156 to 157 atoms): 457 to 521 s each on 16 vCPUs (Intel Xeon).", "single points with a core hole in r²SCAN, then LAK, then HSE06, in VASP, 2 runs (157 atoms): 2,699 to 3,686 s each on 16 vCPUs (AMD EPYC, Intel Xeon).", "LAK ground state, with core levels and field gradients, in VASP (157 atoms): 701 s on 16 vCPUs (Intel Xeon).", "HSE06 ground state, with core levels and field gradients, in VASP (157 atoms): 4,795 s on 16 vCPUs (Intel Xeon)."]}